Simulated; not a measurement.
{"formula": "LiTlZnBr4", "space_group": "P2_1/m", "property": "refractive index and optical absorption", "method": {"name": "r²SCAN+rVV10 by independent particles, moved to HSE06's gap, without excitons, local fields, phonons or spin–orbit coupling", "program": "dft", "known_error": "In our tests on 54 crystals with direct gaps over 1.2 eV, it missed the refractive index measured below the gap by 3% on average, while Abbe numbers were about a quarter too high, and absorption near the edge was often only half the measured."}, "notes": ["If p, d or f levels of Tl form a band edge, spin–orbit coupling mixes them, which can brighten a weak or forbidden transition, though not one that parity forbids, and can shrink the spread between polarisations.", "The onsets share the error of HSE06's gap. In our tests on ten halides of Tl or Pb, HSE06 without spin–orbit coupling missed the measured gap by 0.3 eV on average, either way.", "In our tests on five halides of Tl or Pb, HSE06's gap with the coupling was 0.4 to 1.0 eV narrower than the measured one.", "Coordinates of k are in the reciprocal axes of the conventional cell.", "The remaining notes are on the crystal's structure and ground state.", "Without spin–orbit coupling, the gap in r²SCAN+rVV10 of a halide of Tl or Pb is typically about 10% too narrow.", "With spin–orbit coupling a gap in r²SCAN+rVV10 is usually too narrow, so it needn't be nearer the real one than the gap without."], "caution": "Some of these results are doubtful; see the notes after them.", "values": {"refractive_index_at_long_wavelengths": 1.94, "electronic_permittivity": 3.78, "refractive_index_at_589_nm": 2.0, "refractive_index_at_589_nm_by_polarisation": {"along b": 1.96, "at 4° from a": 1.99, "nearly perpendicular to the ab plane": 2.04}, "birefringence_at_long_wavelengths": 0.074, "birefringence_at_589_nm": 0.085, "abbe_number": 25, "onset_of_direct_absorption_at_1_per_μm_eV": 4.87, "onset_above_band_gap_eV": 0.2, "onset_of_direct_absorption_at_10_per_μm_eV": 5.23, "direct_absorption_at_589_nm_per_μm": 0, "efficiency_of_an_ideal_solar_cell_0.5_μm_thick_by_direct_absorption_percent": 0.0}, "structure": {"cell": {"a": 6.4, "b": 7.384, "c": 8.751, "beta": 105.23}, "sites": [["Li", "2e", 0.2048, 0.25, 0.3532], ["Tl", "2e", 0.2875, 0.25, 0.932], ["Zn", "2e", 0.6982, 0.25, 0.3271], ["Br", "2e", 0.8697, 0.25, 0.1075], ["Br", "2e", 0.9912, 0.25, 0.5592], ["Br", "4f", 0.446, 0.0007, 0.2781]], "relaxed_in": "r²SCAN+rVV10", "starting_structure": "a calculated one from the Alexandria database"}, "ground_state": {"method": "r²SCAN+rVV10", "program": "dft", "energy_above_hull_meV_per_atom": 34, "magnetic_order": "none"}, "notes_on_the_results": {"notes": ["Every transition is moved up by 0.73 eV, which makes the least direct gap 4.77 eV, as in HSE06. The band gap in HSE06 is 4.67 eV, and without phonons nothing is absorbed between the two.", "The transition across r²SCAN+rVV10's least direct gap, at a point near k = (0.1, 0, 0.03), is weak: its Kane energy 2|p|²/m is 0.37 eV, as a mean over polarisations. The first transition at that point whose mean Kane energy is 1 eV or more lies 0.74 eV higher.", "Some polarisation reaches 1 per μm at 4.78 eV, and at 5.14 eV all of them do, a spread of 0.36 eV. The first polarisation lies along b and the last at 6° from a, 90° apart.", "Up to 12 eV, the mean ε₂, smoothed by 0.1 eV, has peaks of 6.4 at 6.1 eV and 4.7 at 9.7 eV.", "Spin–orbit coupling, which is left out, narrows the least direct gap by 0.29 eV, and may move the onsets by as much."]}, "run_times": {"this_property": ["HSE06 single point with band energies (14 atoms, 18 k-points, bands at 10 k-points): 20 s on 16 vCPUs (Intel Xeon).", "r²SCAN+rVV10 single point with independent-particle optics (14 atoms, 48 k-points, 24-point k-mesh for the optics, 127 bands, k·p interpolation between the k-points): 84 s on 4 vCPUs (Intel Xeon).", "r²SCAN+rVV10 single point with independent-particle optics (14 atoms, 48 k-points, 1 k-point for the optics, 35 empty bands): 42 s on 4 vCPUs (Intel Xeon).", "Together these used 14 vCPU-minutes."]}}